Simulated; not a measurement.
{"formula": "NaUVO5", "space_group": "C2/c", "property": "band gap", "method": {"name": "HSE06, without phonons or spin–orbit coupling", "program": "dft", "known_error": "We have no test on such magnets, and in our tests on four magnetic dioxides of actinides HSE06 missed the measured gap by 0.3 eV on average."}, "notes": ["The least direct gap is taken within one spin.", "HSE06's band edges were sought on its k-mesh, at points where the ground state's bands lie at or near their edges, and where its own levels pointed to a narrower gap. So a place that symmetry doesn't fix is usually taken from those bands, and is only rough.", "HSE06 can hold up moments and open a false gap in a compound that is really a metal, as many with one d electron or a mixed valence are.", "Spin–orbit coupling, which is left out, splits a partly filled f shell, and may change this gap markedly.", "Coordinates of k are in the reciprocal axes of the conventional cell.", "The remaining notes are on the crystal's structure and ground state.", "The ground state's moments on uranium are the spins alone, without the orbital moments that spin–orbit coupling brings. The real moments on uranium, and their order, may be quite different, or they may vanish.", "r²SCAN+U can choose the wrong magnetic order, or give one to a crystal that really has none."], "values": {"band_gap_eV": 2.07, "gap_type": "indirect", "valence_top_at": "Γ", "conduction_bottom_at": "zone-boundary point k = (0, 1, 0)", "least_direct_gap_eV": 2.26, "least_direct_gap_at": "near k = (0.39, 0.51, −0.49)", "band_gap_with_spin_orbit_eV": null, "sizes_of_the_largest_moments_within_atomic_spheres_μB": {"U": 0.93, "V": 0.7}}, "structure": {"cell": {"a": 6.991, "b": 9.421, "c": 7.837, "beta": 112.94}, "sites": [["Na", "4e", 0, 0.3335, 0.25], ["U", "4a", 0, 0, 0], ["V", "4e", 0, 0.6785, 0.25], ["O", "4e", 0, 0.0845, 0.25], ["O", "8f", 0.1074, 0.2058, 0.6294], ["O", "8f", 0.1747, 0.4388, 0.9141]], "relaxed_in": "r²SCAN+U (U = 1 eV on uranium and 1 eV on V)", "starting_structure": "a calculated one from the Alexandria database"}, "ground_state": {"method": "r²SCAN+U", "program": "dft", "energy_above_hull_meV_per_atom": 57, "band_gap_eV": 0.74, "band_gap_with_spin_orbit_eV": 0.76, "magnetic_order": "ferromagnetic"}, "notes_on_the_results": {"notes": ["Both edges belong to the majority spin.", "HSE06 with spin–orbit coupling isn't set up here for magnets. The change that the coupling makes in r²SCAN+U would leave a gap of 2.09 eV, but what it does to this partly filled shell there needn't hold in HSE06."]}, "run_times": {"this_property": ["HSE06 single point with band energies, 2 runs (16 atoms, 30 k-points, bands at 6 k-points, spin-polarised): 3.4 to 3.6 min each on 16 vCPUs (Intel Xeon).", "PBEsol+U single point, 2 runs (16 atoms, 12 k-points, spin-polarised): 11 to 16 s each on 4 vCPUs (Intel Xeon).", "PBEsol+U search for the lowest filling of the orbitals (16 atoms, 12 k-points, spin-polarised, light settings): 2.3 min on 4 vCPUs (Intel Xeon).", "Together these used 2.0 vCPU-hours."]}}